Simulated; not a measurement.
{"formula": "Ho2Si4CN6", "space_group": "P2_1/c", "property": "point defect", "of": {"defect": "P on C's site"}, "method": {"name": "HSE06 supercell at one k-point, with the atoms held where r²SCAN left them after a search in PBEsol, and corrected for its size", "program": "VASP 6.6.1, with our DFT code for the band gap and the permittivities, and pydefect 0.10.1 for the correction"}, "notes": ["Charges from +1 to −3 were calculated, in a supercell of 104 atoms whose images lie 11.5 Å apart. There, at one mean-value k-point, away from Γ, VASP relaxed 20 defect structures with PBEsol, and then, with r²SCAN, the best at each charge that the defect held. A relaxation stops, often at its first step in the second functional, once it is predicted to gain under 4 meV more in the first or 8 meV in the second, and that gain is counted. One that runs out of steps may have up to 50 meV left. The size correction (after Kumagai and Oba) uses a static permittivity of 14.0 to 18.9 by axis.", "Only the nearest neighbours are listed, so longer bonds may be left out.", "The remaining notes are on the crystal's structure and ground state.", "Ho is calculated as trivalent, with its 4f electrons held in the core, so their moment and levels are left out. Its PAW file is pslibrary's, regenerated with an added f projector that was set by agreement with VASP.", "The gap in r²SCAN is usually too narrow, but the 4f levels that are left out, above all Pr's and Tb's, can really lie inside a wide gap, and make the real one narrower still."], "caution": "Some of these results are doubtful; see the notes after them.", "values": {"host_band_gap_eV": 4.42, "stable_charges": [1, 0, -1], "further_charges_may_be_stable": true, "transition_levels": [{"charges": "+1/0", "above_valence_band_eV": 3.93, "below_conduction_band_eV": 0.49}, {"charges": "0/-1", "above_valence_band_eV": 4.02, "below_conduction_band_eV": 0.4}]}, "structure": {"cell": {"a": 5.901, "b": 9.9, "c": 11.839, "beta": 119.6}, "sites": [["Ho", "4e", 0.1552, 0.0877, 0.4175], ["Ho", "4e", 0.1707, 0.0669, 0.9057], ["Si", "4e", 0.1786, 0.2269, 0.6589], ["Si", "4e", 0.2974, 0.7046, 0.8234], ["Si", "4e", 0.3354, 0.7124, 0.5792], ["Si", "4e", 0.4957, 0.521, 0.2502], ["C", "4e", 0.475, 0.7089, 0.247], ["N", "4e", 0.0056, 0.2099, 0.0014], ["N", "4e", 0.021, 0.2388, 0.2466], ["N", "4e", 0.2023, 0.0532, 0.6362], ["N", "4e", 0.2561, 0.5348, 0.7769], ["N", "4e", 0.4409, 0.5445, 0.6009], ["N", "4e", 0.4598, 0.7126, 0.9902]], "relaxed_in": "r²SCAN", "starting_structure": "a calculated one from the Materials Project"}, "ground_state": {"method": "r²SCAN", "program": "our DFT code", "energy_above_hull_meV_per_atom": 0, "magnetic_order_without_4f_moments": "none"}, "notes_on_the_results": {"notes": ["VASP then ran HSE06 on six of the defect's structures and on the perfect cell, with the atoms held. Those are the states that were stable in r²SCAN or might become so, and the hybrid hasn't tested any other charge. The valence-band top is the perfect cell's highest level, moved by r²SCAN's step from its k-point to the true top, and the gap of 4.4 eV is HSE06's by our DFT code. The 4f electrons of Ho are held in the core, so any band edge, level or trapping that they would bring is left out.", "A charge of −2 isn't counted, since in r²SCAN the last carrier at −2 lies on the host, and is repelled by the defect.", "As the Fermi level rises through the gap, the defect's charge seems to go from +1 to 0, then −1, then −2. (+1/0) lies 3.93 eV above the valence-band top and 0.49 eV below the conduction-band bottom. (0/−1) lies 4.02 eV above the valence-band top and 0.40 eV below the conduction-band bottom. (−1/−2) isn't settled, and came out 4.38 eV above the valence-band top and 0.04 eV below the conduction-band bottom.", "Counting from the valence-band top, the study from r²SCAN's energies, in the same gap, has (+1/0) at 3.80 eV; (0/−1) unsettled at 4.21 eV; (−1/−2) at 4.42 eV. That study's energy at a charge of 0 isn't plain r²SCAN's, whose self-interaction tends to spread a carrier. The trapped electron's energy is taken from its orbital, as calculated in the same structure without that carrier. Not all of that study's levels are settled.", "At a charge of +1, it has 4 Si at 2.13 to 2.19 Å, where C had 4 Si at 1.86 to 1.90 Å. At a charge of 0, with one unpaired electron and 72% of the atoms' spin on two Ho, it has 4 Si at 2.13 to 2.20 Å, where C had 4 Si at 1.86 to 1.90 Å. At a charge of −1, it has 4 Si at 2.11 to 2.49 Å, where C had 4 Si at 1.86 to 1.90 Å. At a charge of −2, with one unpaired electron and 71% of the atoms' spin on two Ho, it has 4 Si at 2.12 to 2.52 Å, where C had 4 Si at 1.86 to 1.90 Å.", "With self-interaction taken out, the study in r²SCAN traps an electron 0.63 eV from the conduction-band bottom, at a charge of 0. Methods can differ by half an eV or more on such a carrier, even on one structure.", "That near the conduction-band bottom, and at so high a charge, (−1/−2) may not lie in the gap at all, given the error of the correction for the cell's size.", "The charge 0 is stable by only 0.04 eV, which is within this method's error, so it may not be stable at all. HSE06 often makes so wide a gap too narrow, by a few tenths of an eV or, in the widest, by over 2 eV, so levels may lie further from one edge or both than is given, and one just inside the true gap may be missed."], "on_the_method": {"known_error": "Twenty donors' levels were 0.13 eV from measured ones on average, but the eight deeper than 0.1 eV were 0.3 off and the worst 1.2."}}, "run_times": {"this_property": ["Our DFT code, r²SCAN single point (52 atoms, 16 k-points): 12 s on 16 vCPUs (Intel Xeon).", "Our DFT code, HSE06 single point with band energies (52 atoms, 8 k-points, bands at 2 k-points): 5.1 min on 16 vCPUs (Intel Xeon).", "Our DFT code, r²SCAN single point with band energies (52 atoms, 45 k-points, bands at 4 k-points): 22 s on 16 vCPUs (Intel Xeon).", "Our DFT code, r²SCAN DFPT Γ-point phonons, permittivity and Born charges with their ground state (52 atoms, 16 k-points, 72-point k-mesh for the field's response in a reduced basis): 91 min on 16 vCPUs (Intel Xeon).", "pydefect, finite-size charge corrections, 33 runs: 1 to 5 s each on 4 vCPUs (AMD EPYC), summing to 93 s.", "Its runs, timed or not, include those on the perfect crystal, and the semilocal search for the defect's structures."]}}